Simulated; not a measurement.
{"formula": "C20H14F2O3", "space_group": "P-1", "property": "orbital make-up of the electronic states", "method": {"name": "r²SCAN+rVV10, with Löwdin's projections of the states", "program": "our DFT code", "known_error": "In our tests on 61 crystals, our DFT code and VASP agreed within 0.05 eV on a centre and 1 point on a share nine times in ten, but another choice of orbitals often changes a share by 10 to 60% of itself, and typically moves a centre by 0.1 eV, or by 0.3 for an early metal's d and 0.7 for a metal's p."}, "notes": ["Our DFT code projects the states on free atoms' orbitals, made orthogonal by Löwdin's method, and our own script averages over energy, so counts and shares are approximate.", "A shell's centre is the mean energy of the middle 80% of its filled states, over all its element's atoms, and its marks are the means around their 10% and 90% points. Its count includes its share of the bonds, so a formally empty shell has one too.", "What a shell has below the lowest energy that is counted, as in the 2s bands of N, O and F, is left out, so its count can be short.", "Energies are from the valence-band top, and states are counted down to −12 eV. A shell may have gaps between its marks, so its centre is a mean and needn't be a level. Weight in a distant band can pull a mark far out, and the centre too.", "The shares of the highest filled and the lowest empty state are means over any states that are degenerate with them. Those within 0.3 eV can differ, since a flatter band nearby can outweigh that state.", "The rest of the states lies in shells that aren't named, such as most elements' outer s, or in no orbital, as between the atoms.", "The remaining notes are on the crystal's structure and ground state.", "In a crystal of molecules, the gap in r²SCAN+rVV10 was typically 35 to 45% narrower than by G₀W₀ in our tests."], "structure": {"cell": {"a": 6.402, "b": 9.238, "c": 13.203, "alpha": 101.7, "beta": 99.96, "gamma": 93.06}, "sites": [["C", "2i", 0.013, 0.3095, -0.0039], ["C", "2i", 0.0177, 0.6186, 0.8224], ["C", "2i", 0.0898, 0.2167, 0.6339], ["C", "2i", 0.0931, 0.3497, 0.7053], ["C", "2i", 0.0835, 0.0173, 0.21], ["C", "2i", 0.1106, 0.6808, 0.9262], ["C", "2i", 0.1172, 0.924, 0.2805], ["C", "2i", 0.1544, 0.2128, 0.5381], ["C", "2i", 0.1518, 0.4824, 0.679], ["C", "2i", 0.1975, 0.4324, 0.2061], ["C", "2i", 0.2171, 0.3452, 0.5148], ["C", "2i", 0.2251, 0.3632, 0.0251], ["C", "2i", 0.2195, 0.4833, 0.5833], ["C", "2i", 0.2343, 0.0358, 0.1482], ["C", "2i", 0.291, 0.6162, 0.5472], ["C", "2i", 0.2992, 0.848, 0.2909], ["C", "2i", 0.3205, 0.4242, 0.1285], ["C", "2i", 0.3493, 0.7636, 0.6227], ["C", "2i", 0.4134, 0.9589, 0.1588], ["C", "2i", 0.4476, 0.8645, 0.2278], ["H", "2i", 0.061, 0.9268, 0.7973], ["H", "2i", 0.0559, 0.7381, 0.0855], ["H", "2i", 0.044, 0.3511, 0.7796], ["H", "2i", 0.1506, 0.1075, 0.4837], ["H", "2i", 0.2119, 0.1071, 0.0923], ["H", "2i", 0.2068, 0.8101, 0.6455], ["H", "2i", 0.2658, 0.4803, 0.288], ["H", "2i", 0.278, 0.7209, 0.9463], ["H", "2i", 0.2652, 0.3461, 0.4403], ["H", "2i", 0.3242, 0.7764, 0.3469], ["H", "2i", 0.4271, 0.8394, 0.5844], ["H", "2i", 0.4528, 0.7528, 0.6952], ["H", "2i", 0.4874, 0.4649, 0.1476], ["H", "2i", 0.4109, 0.1944, 0.7676], ["O", "2i", 0.0322, 0.0833, 0.6559], ["O", "2i", 0.1445, 0.615, 0.7467], ["O", "2i", 0.3096, 0.604, 0.455], ["F", "2i", 0.3449, 0.3557, 0.9495], ["F", "2i", 0.4374, 0.0229, 0.8996]], "relaxed_in": "r²SCAN+rVV10", "starting_structure": "a measured one from the Crystallography Open Database"}, "values": {"filled_shells": {"C 2p": {"electrons_per_atom": 2.7, "centre_eV": -5.05, "lower_mark_eV": -9.7, "upper_mark_eV": -1.0}, "H 1s": {"electrons_per_atom": 0.7, "centre_eV": -5.79, "lower_mark_eV": -9.8, "upper_mark_eV": -3.3}, "O 2p": {"electrons_per_atom": 4.4, "centre_eV": -4.46, "lower_mark_eV": -9.2, "upper_mark_eV": -0.5}, "F 2p": {"electrons_per_atom": 5.3, "centre_eV": -5.96, "lower_mark_eV": -9.0, "upper_mark_eV": -3.2}}, "shares_within_0.3_eV_of_the_valence_band_top_percent": {"C 2p": 69, "O 2p": 25, "F 2p": 3, "the rest": 1}, "shares_within_0.3_eV_of_the_conduction_band_bottom_percent": {"C 2p": 74, "O 2p": 19, "H 1s": 3, "the rest": 4}, "shares_of_the_highest_filled_state_percent": {"C 2p": 70, "O 2p": 26, "F 2p": 2, "the rest": 1}, "shares_of_the_lowest_empty_state_percent": {"C 2p": 75, "O 2p": 18, "H 1s": 2, "the rest": 5}}, "ground_state": {"method": "r²SCAN+rVV10", "program": "our DFT code", "energy_above_hull_meV_per_atom": 263, "magnetic_order": "none"}, "notes_on_the_results": {"notes": ["The remaining notes are on the crystal's structure and ground state.", "Its volume ends 10% smaller than in the measured structure from which it began. The calculation leaves out thermal and zero-point expansion."]}, "run_times": {"this_property": ["Our DFT code, r²SCAN+rVV10 single point with density of states (78 atoms, 36 k-points, 270-point k-mesh for the density of states): 7.0 min on 16 vCPUs (Intel Xeon)."]}}